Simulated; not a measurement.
{"formula": "HgNpGeI6", "space_group": "P312", "property": "effective masses", "method": {"name": "r²SCAN+rVV10 without spin–orbit coupling or phonons, as the bare bands' conductivity masses, averaged over each edge's carriers at 300 K", "program": "The DFT code and BoltzTraP2 26.3.1", "known_error": "We have no test on magnets or on bands as narrow as its electrons', whose masses depend strongly on the functional, and whose real carriers often hop as small polarons."}, "notes": ["A carrier's mass is the harmonic mean over directions.", "The distance to the next band is the least at one k-point, among the states within 0.1 eV of the edge.", "The masses are averaged over magnetic domains.", "The moments are held in their order, which a real crystal may have lost at 300 K. Another order, even of nearly the same energy, can halve or double a heavy mass.", "In reality an actinide's 5f bands are much changed by spin–orbit coupling and by correlation, which are left out, so the figures for any edge that is made of them are only a rough guide.", "The remaining notes are on the crystal's structure and ground state.", "A partly filled 5f shell has several states in r²SCAN, and a calculation can end in one that is up to 0.1 eV per atom above the lowest, with another gap and another ranking of the magnetic orders.", "The ground state's moments on neptunium are the spins alone, without the orbital moments that spin–orbit coupling brings. The real moments on neptunium, and their order, may be quite different, or they may vanish.", "r²SCAN puts the filled 5f levels of neptunium too high and the empty ones too low, so the real gap may be much wider than r²SCAN's, as it was by 1.5 to 2 eV in our tests of three dioxides.", "r²SCAN+rVV10 can choose the wrong magnetic order, or give one to a crystal that really has none."], "caution": "Some of these results are doubtful; see the notes after them.", "structure": {"cell": {"a": 7.63, "c": 7.777}, "sites": [["Hg", "1a", 0, 0, 0], ["Np", "1d", "1/3", "2/3", 0.5], ["Ge", "1f", "2/3", "1/3", 0.5], ["I", "6l", -0.002, 0.357, 0.7216]], "relaxed_in": "r²SCAN+rVV10", "starting_structure": "a calculated one from the Alexandria database"}, "values": {"electron_mass_mₑ": 18, "electron_masses_by_direction_mₑ": {"in the ab plane": 17, "along c": 20}, "electron_density_of_states_mass_mₑ": 11, "effective_density_of_conduction_states_at_300_K_per_cm3": 9.5e+20, "distance_to_the_next_conduction_band_of_its_spin_eV": 0.01, "hole_mass_mₑ": 1.5, "hole_masses_by_direction_mₑ": {"in the ab plane": 1.6, "along c": 1.2}, "hole_density_of_states_mass_mₑ": 1.4, "effective_density_of_valence_states_at_300_K_per_cm3": 4.1e+19, "distance_to_the_next_valence_band_of_its_spin_eV": 0.14}, "ground_state": {"method": "r²SCAN+rVV10", "program": "dft", "energy_above_hull_meV_per_atom": 129, "magnetic_order": "antiferromagnetic"}, "notes_on_the_results": {"notes": ["The gap of these bands, 0.24 eV, is well under HSE06's, 0.70, so their edges may be other states than the real ones, or have other shapes.", "The magnetic cell is twice as large as the crystal's primitive cell. That folds the bands, so the next band can be the same one, brought from another wavevector.", "The remaining notes are on the crystal's structure and ground state.", "The crystal's relaxation moved far from the starting structure.", "The crystal's strongest bonds, judged by their lengths, formed layers before its relaxation, and now form a three-dimensional network.", "The spins lie 7.6 Å or more apart and hardly couple, so they would be paramagnetic at all but the lowest temperatures.", "The ground state's band edges weren't searched for again with spin–orbit coupling, so its gap with that may be too wide."]}, "run_times": {"this_property": ["r²SCAN+rVV10 single point with band energies, 5 runs (18 atoms, 90 k-points, spin-polarised): from 3.6 min (bands at 28 k-points) to 22 min (bands at 258 k-points) on 16 vCPUs, summing to 56 min.", "BoltzTraP2, band interpolation and Boltzmann transport (18 atoms, 12 bands, 422 irreducible k-points): 6 s on 4 vCPUs (AMD EPYC).", "Together these used 15 vCPU-hours."]}}